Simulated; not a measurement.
{"formula": "Sc4PdGa12", "space_group": "Im-3m", "property": "Bader charges", "method": {"name": "r²SCAN, with Bader's analysis of the density", "program": "our DFT code", "known_error": "In our tests on over 100 crystals, our DFT code's and VASP's mean charges of an element differed by 0.01 e in the median, and by about 0.3 e at most, in perchlorates, where our DFT code's match a calculation with all the electrons."}, "notes": ["Sites are numbered by element in the order of the structure's list, and are given only where an element's atoms differ by 0.05 e or more.", "A Bader charge is not an oxidation state: in a salt it's usually smaller, and in an alloy it also counts how the atoms share the space.", "Our own script averages the atoms' charges, and gives any maximum of the density on a bond between two like atoms of a non-metal or metalloid to those atoms.", "Electrons between the atoms, as in an electride, count as an atom's unless the density has a maximum there."], "structure": {"cell": {"a": 8.329}, "sites": [["Sc", "8c", 0.25, 0.25, 0.25], ["Pd", "2a", 0, 0, 0], ["Ga", "12d", 0.25, 0, 0.5], ["Ga", "12e", 0.2963, 0, 0]], "relaxed_in": "r²SCAN", "starting_structure": "a calculated one from the Alexandria database"}, "values": {"mean_charges_e": {"Sc": 1.47, "Pd": -0.93, "Ga": -0.41}, "charges_of_unlike_sites_e": {"Ga1": -0.46, "Ga2": -0.36}, "mean_basin_volumes_Å3": {"Sc": 11.8, "Pd": 19.9, "Ga": 18.5}}, "ground_state": {"method": "r²SCAN", "program": "our DFT code", "energy_above_hull_meV_per_atom": 3, "magnetic_order": "none"}, "run_times": {"this_property": ["Our DFT code, r²SCAN single point with Bader charges (17 atoms, 7×7×7 k-mesh): 35 s on 4 vCPUs (AMD EPYC)."]}}